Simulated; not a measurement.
{"formula": "Ta4Ni4Ir5", "space_group": "I4/m", "property": "orbital make-up of the electronic states", "method": {"name": "r²SCAN, with Löwdin's projections of the states", "program": "our DFT code", "known_error": "In our tests on 61 crystals, our DFT code and VASP agreed within 0.05 eV on a centre and 1 point on a share nine times in ten, but another choice of orbitals often changes a share by 10 to 60% of itself, and typically moves a centre by 0.1 eV, or by 0.3 for an early metal's d and 0.7 for a metal's p."}, "notes": ["Our DFT code projects the states on free atoms' orbitals, made orthogonal by Löwdin's method, and our own script averages over energy, so counts and shares are approximate.", "A shell's centre is the mean energy of the middle 80% of its filled states, over all its element's atoms, and its marks are the means around their 10% and 90% points. Its count includes its share of the bonds, so a formally empty shell has one too.", "Energies are from the Fermi level, and states are counted down to −12 eV, or −17 for Ta 5d. A shell may have gaps between its marks, so its centre is a mean and needn't be a level. Weight in a distant band can pull a mark far out, and the centre too.", "Densities of states are of both spins, and are converged to about 5%, except beside narrow peaks and in dips. Those at the Fermi level are averaged over about 0.1 eV, so beside a steep edge they take in its tail.", "The rest of the states lies in shells that aren't named, such as most elements' outer s, or in no orbital, as between the atoms. Most metals' empty p shells aren't projected on, so their neighbours' counts and shares take in part of that weight.", "These states are calculated without spin–orbit coupling, which would split Ir 5d and Ta 5d."], "caution": "The crystal's structure or ground state is in some doubt; see the notes after the results.", "structure": {"cell": {"a": 9.806, "c": 3.856}, "sites": [["Ta", "8h", 0.1297, 0.242, 0], ["Ni", "8h", 0.0791, 0.6064, 0], ["Ir", "2a", 0, 0, 0], ["Ir", "8h", 0.3033, 0.4454, 0]], "relaxed_in": "r²SCAN", "starting_structure": "a calculated one from the Alexandria database"}, "values": {"filled_shells": {"Ta 5d": {"electrons_per_atom": 3.9, "centre_eV": -3.53, "lower_mark_eV": -6.1, "upper_mark_eV": -0.9}, "Ni 3d": {"electrons_per_atom": 8.8, "centre_eV": -2.0, "lower_mark_eV": -3.8, "upper_mark_eV": -0.7}, "Ir 5d": {"electrons_per_atom": 7.9, "centre_eV": -3.72, "lower_mark_eV": -6.1, "upper_mark_eV": -1.3}}, "states_at_the_fermi_level_per_eV_per_atom": 0.48, "mean_states_per_eV_per_atom_in_ranges_from_the_fermi_level": {"−1.5 to 0 eV": 1.03, "−0.3 to 0 eV": 0.62, "0 to 0.3 eV": 0.46, "0 to 1.5 eV": 0.52}, "shares_at_the_fermi_level_percent": {"Ni 3d": 37, "Ta 5d": 26, "Ir 5d": 22, "the rest": 15}, "states_at_the_fermi_level_per_eV_per_atom_of_its_element": {"Ta 5d": 0.4, "Ni 3d": 0.58, "Ir 5d": 0.27}}, "ground_state": {"method": "r²SCAN", "program": "our DFT code", "energy_above_hull_meV_per_atom": 76, "magnetic_order": "ferromagnetic"}, "notes_on_the_results": {"notes": ["Within 1.5 eV of the Fermi level the density of states, per eV and atom and averaged over about 0.1 eV, is highest (1.65) at the lower end of that range. Within 1.5 eV of the Fermi level it is lowest (0.30) at +0.45 eV.", "The remaining notes are on the crystal's structure and ground state.", "DFT often gives a metal weak moments that the real one lacks, so this one's may not be real."]}, "run_times": {"this_property": ["Our DFT code, r²SCAN single point with density of states (13 atoms, 10×10×10 k-mesh, 18×18×18 k-mesh for the density of states, spin-polarised): 24 min on 16 vCPUs (Intel Xeon)."]}}